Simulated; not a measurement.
{"material": "amorphous SiO₂/largely crystalline HfO₂ with an oxide layer of 50% Li and 50% Ti", "family": "dipole layers between amorphous silica and largely crystalline hafnia", "design": {"dopant": "Li", "codopant": "Ti", "share": 50}, "added_cations_1e14_per_cm2": {"Li": 3.63, "Ti": 3.63}, "method": "Learned potentials made this structure. NEP89 quenched the two films, and PET-MAD relaxed them, and then, with every mass set to 25 u, melted the middle of the stack at 5000 K, held it at 3200 K for 4.5 ps, cooled it to 1400 K in 9 ps and then to 100 K, and relaxed it. r²SCAN at 500 eV (PAW, Γ point, dipole correction) then relaxed it for up to 12 steps, towards 0.12 eV/Å. Atoms tagged 0 stayed where the potentials put them, and those tagged 2 moved as one body. The undoped stacks' and crystalline oxides' values were calculated beforehand in the DFT code, with the same PAW files. A threshold shift is the vacuum step of a blank, which is the same stack with a layer of HfO₂, less this stack's.", "check_against_measurements": "This method missed its check: for six elements, differences between mean shifts were 0.32 V off, where 0.25 was allowed and predicting no change gives 0.44. That supports a large change's direction, and not its size. The other quantities are unchecked. No measured shift was compared for Li. Measured with Ti alone, in other stacks: about +0.25 V for 1 nm of its oxide (Maeng et al., Applied Physics Letters 96, 082905, 2010).", "limits": "There is no silicon channel, gate metal or fixed charge, and the layer was put at the interface by hand. The potentials have no explicit long-range electrostatics. PET-MAD's energies favour large dipoles more than r²SCAN's do, so it probably exaggerates differences between layers. The slab's free faces can set its gap. The melt's height is fixed by an assumed volume for each oxide, which the added thickness mostly repeats.", "note": "This is one small glass. Its step scatters from glass to glass by 0.6 to 1.2 V, depending on the layer, so only the mean of many is a prediction. A state's shares are as the DFT code divides it among the atoms, and another division would give other shares.", "zero_of_the_shifts": "The blank only adds HfO₂ to HfO₂, which should shift nothing, yet its vacuum step lies 0.26 ± 0.05 V from that of the stack with no layer, for an unknown cause. So the zero of these shifts is unsure by about that much, and those from the blank were mostly more negative than the measured ones.", "threshold_shift_of_all_cells_V": {"mean": -0.652, "standard_error": 0.075, "cells": 128, "mean_from_the_stack_with_no_layer": -0.387}, "r2SCAN": {"vacuum_step_hafnia_less_silica_eV": -1.122, "slab_gap_eV": 2.789, "highest_filled_state_shares": {"O": 0.92, "Si": 0.04, "Hf": 0.01, "Li": 0.02, "Ti": 0.01}, "lowest_empty_state_shares": {"O": 0.18, "Si": 0.0, "Hf": 0.03, "Li": 0.0, "Ti": 0.79}, "threshold_shift_V": -0.107, "largest_force_left_eV_per_angstrom": 0.181, "dopants": {"Li": {"effective_coordination_number": 3.19, "oxygen_bond_angstrom": 1.965, "share_of_its_oxygens_on_Si": 0.5, "share_of_its_oxygens_on_Hf": 0.5}, "Ti": {"effective_coordination_number": 4.66, "oxygen_bond_angstrom": 1.902, "share_of_its_oxygens_on_Si": 0.12, "share_of_its_oxygens_on_Hf": 0.76}}, "Si_O_Si_bridges": 45, "oxygens_on_one_Si": 6, "O_O_bonds": 0}, "structure_from_the_learned_potentials": {"cell_angstrom": [10.5, 10.5, 28.0], "elements": "O Si O O Si Si O O O O O Si O Si O Si O O Si O O O O Si Si O Si O Si O Si O O O Si Si O O Si O O O Si O Si O Si Si Si O O O Si Si O O O Si O O O O O O O Si O O O O O O O O O Hf Hf O O O O O O O O Hf O O O O O O O Hf O O O O O O Hf Hf O O O O Hf O Hf Hf O O O Hf Hf O O O O Hf O O O Hf O Hf O O O Hf Hf Hf O Hf O Hf O Hf Hf Hf Hf O O Hf O Li O Li O Li Ti O O O O Ti Ti O Ti Li O O", "tags": "100000110010011000101101101111001010101110010001001100001110001000001010212211122222122112221212211112211111122111121221112122222222221111221111111111111111111111", "positions_angstrom": [[8.459, 9.437, 9.562], [5.124, 1.172, 6.138], [5.323, 3.706, 8.476], [8.865, 1.651, 5.841], [7.66, 2.62, 6.36], [10.136, 1.412, 6.811], [7.456, 2.194, 12.112], [3.646, 0.532, 10.308], [8.237, 4.099, 6.107], [4.528, 6.225, 8.482], [2.563, 10.378, 12.587], [8.641, 9.618, 7.968], [7.549, 8.554, 5.116], [3.425, 1.093, 11.824], [2.701, 2.534, 11.795], [0.167, 6.698, 8.502], [8.772, 8.165, 7.266], [3.753, 8.69, 8.943], [2.897, 9.999, 9.317], [9.89, 0.076, 7.689], [9.022, 3.856, 10.358], [4.908, 1.282, 12.483], [0.75, 8.021, 7.706], [9.134, 9.133, 12.925], [1.692, 9.157, 11.866], [2.434, 0.303, 8.001], [7.274, 8.91, 10.593], [8.162, 8.295, 11.841], [2.27, 3.85, 10.909], [3.419, 4.339, 9.907], [5.025, 7.752, 8.526], [9.002, 6.321, 5.297], [5.989, 1.89, 10.177], [10.246, 2.674, 7.839], [8.919, 2.738, 11.654], [6.013, 2.256, 8.673], [0.107, 9.185, 12.186], [3.163, 4.462, 7.078], [10.122, 2.881, 9.525], [1.907, 5.079, 11.868], [6.53, 10.158, 11.273], [3.552, 1.296, 5.758], [1.809, 5.321, 6.776], [2.37, 7.753, 12.22], [9.44, 5.14, 6.326], [1.423, 5.681, 8.329], [2.34, 0.419, 6.392], [1.826, 6.33, 12.934], [8.935, 7.883, 5.657], [7.305, 10.165, 7.243], [1.652, 9.474, 10.248], [9.55, 3.4, 12.986], [4.047, 4.688, 8.47], [1.264, 8.144, 6.156], [5.156, 1.198, 7.776], [0.493, 4.634, 6.056], [6.221, 8.025, 9.694], [6.282, 1.222, 11.598], [9.741, 1.66, 10.622], [9.471, 5.82, 7.803], [0.996, 1.225, 5.986], [10.416, 8.448, 5.253], [9.157, 8.707, 14.486], [2.024, 6.709, 5.91], [6.22, 2.295, 5.648], [6.49, 9.203, 6.195], [7.465, 2.416, 7.964], [5.609, 8.139, 7.05], [10.297, 7.069, 9.984], [2.268, 9.375, 5.869], [1.084, 3.393, 9.922], [5.518, 10.246, 5.46], [4.371, 4.986, 22.834], [2.869, 9.93, 17.097], [6.855, 10.235, 21.066], [8.33, 3.236, 22.453], [9.354, 6.689, 18.678], [5.444, 8.488, 19.264], [2.925, 4.942, 18.944], [1.605, 3.232, 21.068], [4.373, 8.484, 22.831], [6.852, 3.236, 21.071], [9.578, 3.244, 20.866], [4.373, 1.485, 22.831], [5.539, 10.157, 17.313], [5.74, 4.986, 21.361], [4.33, 10.237, 20.874], [5.696, 3.175, 17.188], [8.253, 1.657, 18.453], [1.605, 6.732, 21.07], [1.931, 1.48, 22.881], [9.625, 1.487, 22.82], [5.34, 5.261, 15.425], [0.492, 4.983, 21.353], [0.295, 6.526, 13.278], [7.185, 8.486, 22.882], [1.93, 4.98, 22.883], [0.129, 1.416, 19.326], [5.453, 6.977, 17.206], [5.441, 1.455, 19.196], [1.711, 1.52, 16.996], [0.495, 8.481, 21.35], [4.327, 6.738, 20.875], [5.484, 5.019, 19.058], [8.152, 9.999, 17.044], [2.941, 3.385, 16.907], [6.644, 1.364, 17.31], [2.977, 1.466, 18.619], [8.819, 0.29, 15.152], [0.495, 1.482, 21.35], [7.186, 1.484, 22.881], [8.225, 8.476, 19.106], [0.388, 10.277, 17.284], [9.465, 10.275, 18.743], [4.171, 3.274, 18.666], [1.931, 8.483, 22.881], [1.477, 8.611, 15.523], [6.854, 6.735, 21.071], [1.608, 10.233, 21.065], [1.481, 4.942, 17.346], [0.399, 6.877, 17.317], [7.973, 6.873, 17.112], [9.624, 4.988, 22.827], [9.524, 3.22, 18.829], [9.625, 8.484, 22.822], [8.331, 6.734, 22.454], [4.325, 3.241, 20.876], [9.578, 6.736, 20.865], [7.183, 4.985, 22.884], [3.076, 3.231, 22.46], [8.331, 10.234, 22.451], [5.742, 1.485, 21.359], [9.581, 10.236, 20.865], [3.078, 10.231, 22.457], [0.232, 8.566, 19.151], [6.782, 5.126, 16.977], [7.168, 1.293, 15.412], [4.095, 6.642, 18.738], [3.077, 6.731, 22.46], [5.743, 8.486, 21.359], [4.106, 10.197, 18.769], [8.261, 4.813, 18.537], [0.232, 5.046, 19.16], [6.815, 8.482, 17.694], [0.5, 4.666, 15.496], [10.456, 7.324, 14.957], [2.935, 6.064, 14.109], [9.984, 6.054, 11.544], [2.475, 1.011, 15.229], [4.414, 3.564, 15.614], [9.676, 3.633, 14.898], [4.246, 8.451, 14.999], [8.174, 4.218, 15.792], [2.854, 8.345, 18.859], [0.475, 3.109, 17.494], [1.414, 8.562, 17.58], [2.862, 9.676, 15.235], [8.683, 0.172, 13.139], [4.099, 6.631, 15.406], [10.247, 8.867, 10.226], [10.042, 1.846, 15.383], [2.958, 6.433, 16.885]]}, "structure_after_r2SCAN": {"cell_angstrom": [10.5, 10.5, 28.0], "elements": "O Si O O Si Si O O O O O Si O Si O Si O O Si O O O O Si Si O Si O Si O Si O O O Si Si O O Si O O O Si O Si O Si Si Si O O O Si Si O O O Si O O O O O O O Si O O O O O O O O O Hf Hf O O O O O O O O Hf O O O O O O O Hf O O O O O O Hf Hf O O O O Hf O Hf Hf O O O Hf Hf O O O O Hf O O O Hf O Hf O O O Hf Hf Hf O Hf O Hf O Hf Hf Hf Hf O O Hf O Li O Li O Li Ti O O O O Ti Ti O Ti Li O O", "tags": "100000110010011000101101101111001010101110010001001100001110001000001010212211122222122112221212211112211111122111121221112122222222221111221111111111111111111111", "positions_angstrom": [[8.449, 9.432, 9.553], [5.124, 1.172, 6.138], [5.323, 3.706, 8.476], [8.865, 1.651, 5.841], [7.66, 2.62, 6.36], [10.136, 1.412, 6.811], [7.454, 2.124, 12.048], [3.648, 0.501, 10.314], [8.237, 4.099, 6.107], [4.528, 6.225, 8.482], [2.602, 10.171, 12.516], [8.641, 9.618, 7.968], [7.549, 8.554, 5.116], [3.44, 0.994, 11.847], [2.745, 2.454, 11.828], [0.167, 6.698, 8.502], [8.772, 8.165, 7.266], [3.753, 8.69, 8.943], [2.904, 9.999, 9.295], [9.89, 0.076, 7.689], [9.17, 3.836, 10.382], [4.926, 1.161, 12.497], [0.75, 8.021, 7.706], [9.155, 8.915, 12.778], [1.681, 9.004, 11.72], [2.434, 0.303, 8.001], [7.27, 8.844, 10.554], [8.133, 8.115, 11.736], [2.278, 3.687, 10.839], [3.425, 4.294, 9.903], [5.025, 7.752, 8.526], [9.002, 6.321, 5.297], [5.949, 1.841, 10.166], [10.246, 2.674, 7.839], [8.927, 2.648, 11.618], [6.013, 2.256, 8.673], [0.122, 9.072, 12.057], [3.163, 4.462, 7.078], [10.164, 2.789, 9.511], [1.667, 4.9, 11.666], [6.523, 10.085, 11.242], [3.552, 1.296, 5.758], [1.809, 5.321, 6.776], [2.354, 7.574, 11.914], [9.44, 5.14, 6.326], [1.423, 5.681, 8.329], [2.34, 0.419, 6.392], [1.695, 6.211, 12.645], [8.935, 7.883, 5.657], [7.305, 10.165, 7.243], [1.624, 9.48, 10.156], [9.509, 3.274, 12.975], [4.047, 4.688, 8.47], [1.264, 8.144, 6.156], [5.156, 1.198, 7.776], [0.493, 4.634, 6.056], [6.218, 7.978, 9.662], [6.28, 1.142, 11.569], [9.672, 1.567, 10.543], [9.471, 5.82, 7.803], [0.996, 1.225, 5.986], [10.416, 8.448, 5.253], [9.142, 8.516, 14.336], [2.024, 6.709, 5.91], [6.22, 2.295, 5.648], [6.49, 9.203, 6.195], [7.465, 2.416, 7.964], [5.609, 8.139, 7.05], [10.271, 7.081, 9.963], [2.268, 9.375, 5.869], [1.209, 3.055, 9.823], [5.518, 10.246, 5.46], [4.129, 4.926, 22.264], [2.538, 9.996, 16.614], [6.613, 10.175, 20.496], [8.088, 3.176, 21.883], [9.132, 6.656, 18.16], [5.198, 8.454, 18.698], [2.727, 4.864, 18.455], [1.363, 3.172, 20.497], [4.131, 8.424, 22.26], [6.61, 3.176, 20.5], [9.336, 3.184, 20.296], [4.131, 1.425, 22.26], [5.294, 10.117, 16.706], [5.498, 4.926, 20.79], [4.088, 10.177, 20.303], [5.449, 3.054, 16.636], [7.976, 1.587, 17.988], [1.363, 6.672, 20.499], [1.689, 1.42, 22.31], [9.383, 1.427, 22.249], [5.295, 5.153, 14.979], [0.25, 4.923, 20.782], [0.179, 6.514, 12.953], [6.943, 8.426, 22.311], [1.688, 4.92, 22.312], [-0.122, 1.39, 18.723], [5.247, 6.887, 16.72], [5.207, 1.377, 18.643], [1.584, 1.487, 16.303], [0.253, 8.421, 20.78], [4.085, 6.678, 20.305], [5.286, 4.938, 18.47], [7.882, 9.927, 16.594], [2.694, 3.332, 16.36], [6.482, 1.289, 16.698], [2.733, 1.453, 18.097], [8.986, 0.126, 14.901], [0.253, 1.422, 20.779], [6.944, 1.424, 22.31], [7.98, 8.397, 18.594], [0.013, 10.141, 16.63], [9.216, 10.239, 18.229], [3.929, 3.157, 18.118], [1.689, 8.423, 22.311], [1.458, 8.585, 14.967], [6.612, 6.675, 20.501], [1.366, 10.173, 20.494], [1.298, 4.91, 16.874], [0.214, 6.85, 16.774], [7.75, 6.765, 16.61], [9.382, 4.928, 22.256], [9.203, 3.208, 18.198], [9.383, 8.424, 22.251], [8.089, 6.674, 21.884], [4.083, 3.181, 20.305], [9.336, 6.676, 20.295], [6.941, 4.925, 22.314], [2.834, 3.171, 21.889], [8.089, 10.174, 21.881], [5.5, 1.425, 20.789], [9.339, 10.176, 20.295], [2.836, 10.171, 21.887], [0.01, 8.546, 18.603], [6.55, 5.02, 16.7], [7.443, 1.356, 14.995], [3.848, 6.595, 18.203], [2.835, 6.671, 21.889], [5.501, 8.426, 20.788], [3.884, 10.196, 18.203], [7.984, 4.886, 18.334], [0.017, 4.979, 18.582], [6.588, 8.412, 17.171], [0.334, 4.767, 15.025], [10.282, 6.963, 14.706], [2.855, 5.887, 13.746], [9.848, 5.86, 11.331], [2.719, 1.029, 14.737], [4.216, 3.484, 15.054], [9.693, 3.428, 14.881], [4.21, 8.356, 14.583], [8.221, 3.865, 15.973], [2.62, 8.275, 18.237], [0.175, 3.101, 16.83], [1.167, 8.552, 17.004], [2.876, 9.618, 14.728], [8.739, -0.023, 12.929], [4.05, 6.514, 14.977], [10.249, 8.898, 10.122], [10.385, 1.594, 14.943], [2.813, 6.302, 16.374]]}, "run_times": ["melt and quench of 2 cells with the learned potential PET-MAD, 64 runs (162 atoms): 2,114 to 5,623 s each on 4 vCPUs (AMD EPYC, Intel Xeon).", "r²SCAN relaxation, 128 runs (162 atoms): 72 to 1,006 s each on 16 vCPUs (AMD EPYC, Intel Xeon).", "HSE06 single point, 4 runs (162 atoms): 407 to 1,090 s each on 16 vCPUs (AMD EPYC, Intel Xeon)."]}